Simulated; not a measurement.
{"formula": "AcScF6", "space_group": "R-3", "property": "point defect", "of": {"defect": "S on F's site"}, "method": {"name": "r²SCAN supercell at one k-point, searched from several starting structures in PBEsol, corrected for its size, and set against HSE06's band edges", "program": "VASP 6.6.1, with our DFT code for the band edges and the permittivity, and pydefect 0.10.1 for the correction", "known_error": "Twenty-four acceptors' levels were 0.26 eV from measured ones on average, and mostly too deep; formation energies were 0.5 eV off for Schottky and Frenkel pairs, nearly all in halides, and a like calculation of neutral oxygen vacancies was 0.8 eV off."}, "notes": ["Charges from +3 to −1 were calculated, in a supercell of 48 atoms whose images lie 10.6 Å apart. There, at one mean-value k-point, away from Γ, VASP relaxed 15 defect structures with PBEsol, and then, with r²SCAN, the best at each charge that the defect held. A relaxation stops, often at its first step in the second functional, once it is predicted to gain under 4 meV more in the first or 8 meV in the second, and that gain is counted. One that runs out of steps may have up to 50 meV left. The size correction (after Kumagai and Oba) uses a static permittivity of 6.7 to 7.2 by axis.", "The band edges are HSE06's, by our DFT code, 9.0 eV apart. Aligned by the mean electrostatic potential, HSE06's valence-band top lies 1.04 eV below r²SCAN's, and its conduction-band bottom 0.19 eV above r²SCAN's, whose gap is 7.80 eV with the supercell's settings. These values leave out spin–orbit coupling, which narrows the ground state's gap by 0.09 eV. Unless it is said below, a deep level stays put while those edges move, so its depth changes by that edge's shift.", "Only the nearest neighbours are listed, so longer bonds may be left out.", "The remaining notes are on the crystal's structure and ground state.", "The gap of a halide in r²SCAN is typically 25 to 35% too narrow, by our tests."], "caution": "Some of these results are doubtful; see the notes after them.", "structure": {"cell": {"a": 6.074, "c": 15.434}, "sites": [["Sc", "3a", 0, 0, 0], ["Ac", "3b", 0, 0, 0.5], ["F", "18f", 0.0327, 0.4415, 0.7424]], "relaxed_in": "r²SCAN", "starting_structure": "a calculated one from the Alexandria database"}, "values": {"stable_charges": null, "transition_levels": null, "formation_energy_with_fermi_level_at_valence_band_top_eV": null, "formation_energy_with_fermi_level_in_mid_gap_eV": null}, "ground_state": {"method": "r²SCAN", "program": "our DFT code", "energy_above_hull_meV_per_atom": 115, "magnetic_order": "none"}, "notes_on_the_results": {"notes": ["The defect's levels aren't settled, since at a charge of +3 and +2 the whole cell rearranged. Started from the same rearrangement, the perfect supercell gains nothing that matters in PBEsol, so the rearrangement is the defect's own, and reaches too far for this cell.", "The study goes on without counting those runs of the defect, so none of the numbers below is settled. That leaves no calculated state at a charge of +3 and +2, though one there may be stable. It may lie far lower, so any formation energy below may be far too high, and any charge beyond those that were calculated is a guess. As the Fermi level rises through the gap, the defect's charge goes from +1 to 0, then −1. (+1/0) lies 3.63 eV above the valence-band top and 5.41 eV below the conduction-band bottom. (0/−1) lies 4.65 eV above the valence-band top and 4.39 eV below the conduction-band bottom. A missing state could only deepen the acceptor level.", "At a charge of −1, it has 1 Sc at 2.49 Å and 3 Ac at 3.01 to 3.47 Å, where F had 1 Sc at 2.02 Å and 1 Ac at 2.42 Å, and lies 1.3 Å off the site, and 2 F atoms have moved 0.8 to 1.0 Å away from the defect's site. At a charge of 0, with one unpaired electron and 89% of the atoms' spin on one S, it has 1 Sc at 2.61 Å, 3 F at 3.00 to 3.11 Å and 2 Ac at 3.07 to 3.38 Å, where F had 1 Sc at 2.02 Å, 1 Ac at 2.42 Å and 2 F at 2.86 Å, and lies 1.1 Å off the site. At a charge of +1, it has 2 F at 1.99 to 2.10 Å, where F had 1 Sc at 2.02 Å and 1 Ac at 2.42 Å (of which 1 Sc is now 2.74 Å away and 1 Ac is now 3.11 Å away), and lies 1.2 Å off the site, and 2 F atoms have moved 1.1 Å towards the defect's site.", "Formation energy, not settled: 1.52 eV with the Fermi level in mid-gap (−2.11 eV at the valence-band top and −2.87 eV at the conduction-band bottom), under the conditions of growth that favour the defect most, with chemical potentials, counted from the elements at 0 K, of 0.00 eV for S and −3.85 eV for F, in equilibrium with elemental S, solid AcF₃ (structure by analogy) and solid Ac₂SF₄ from Alexandria. Where the energy is below zero, the defect would form until it had moved the Fermi level. These energies put the crystal 115 meV per atom above its competing phases of other formulas, so it is taken as level with them, which narrows the chemical potentials' range or fixes them.", "At a charge of −1 the defect can capture a hole from the valence-band top, which frees 4.65 eV. Its luminescence isn't settled, since its levels aren't, so these numbers are only for information. The atoms then move, by 11.0 amu^½ Å in mass-weighted distance, and give 1.61 eV to phonons, so the emission peaks at 3.04 eV. Of that relaxation, 0.65 eV is the correction for the cell's size, mostly for the ions' polarisation beyond it. The motion and its forces are only those within the cell. By the forces that set off that motion, the phonons' mean energy is 32 meV, and so the Huang–Rhys factor is 50. That makes the band 0.54 eV wide at half its height in the cold, and 0.72 eV at 300 K. The two states' parabolas cross 1.4 eV up, which is the classical barrier to capture without light. Any error in HSE06's gap passes into these energies.", "At a charge of +3, +2 and +1 at least one starting structure didn't settle, or rearranged the whole cell, and is left out.", "These further numbers aren't settled. States at a charge of +3 and +2 aren't counted, since the whole cell rearranged. If they are counted, then by r²SCAN's own states, at +3, +2, +1, 0 and −1, (+3/+1) lies 3.21 eV above the valence-band top, and the uncounted state at a charge of +2 misses being stable by 0.19 eV."]}, "run_times": {"this_property": ["Our DFT code, r²SCAN single point (8 atoms, 4×4×4 k-mesh): 4 s on 4 vCPUs (AMD EPYC).", "Our DFT code, HSE06 single point with band energies (8 atoms, 3×3×3 k-mesh, bands at 4 k-points): 77 s on 16 vCPUs (Intel Xeon).", "Our DFT code, r²SCAN single point with band energies (8 atoms, 5×5×5 k-mesh, bands at 4 k-points): 10 s on 4 vCPUs (AMD EPYC).", "Our DFT code, r²SCAN DFPT Γ-point phonons, permittivity and Born charges with their ground state (8 atoms, 4×4×4 k-mesh): 92 s on 16 vCPUs (Intel Xeon).", "pydefect, finite-size charge corrections, 17 runs: 2 to 3 s each on 4 vCPUs, summing to 35 s.", "Its runs, timed or not, include those on the perfect crystal, and any on an element, but not those behind its hull of competing phases."]}}